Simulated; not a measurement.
{"formula": "Pt3Ag", "space_group": "Pm-3m", "property": "core-level shift in X-ray photoemission", "of": {"line": "Ag 3d", "reference": "silver, in space group 225"}, "method": {"name": "r²SCAN without spin–orbit coupling, with a core electron lifted to the Fermi level on one atom in a supercell of 32 atoms, and the valence electrons relaxed (ΔSCF). Our own script subtracts the reference crystal's result", "program": "VASP 6.6.1", "known_error": "In our tests on 43 lines of metals it missed the measured shifts by 0.3 eV on average, and Pd's and Pt's in intermetallics were about 0.6 too high."}, "notes": ["A positive shift is a higher binding energy than the reference's. The initial-state part is from the level's depth in the ground state, and the screening part is positive where the hole is screened less well than in the reference. Satellites, vibrations and surfaces are left out.", "The level's depth is from the crystal's own cell, and the screening part from two runs of the supercell with the same settings, with the hole and without. There the hole's atom is a species of its own, and the others may have softer PAW files.", "The reference was calculated at its measured structure.", "The remaining notes are on the crystal's structure and ground state.", "A real form can lie above another if it is made at high pressure or temperature. DFT can also misrank two forms, as r²SCAN puts rutile above anatase, and hcp Co above bcc."], "caution": "The crystal's structure or ground state is in some doubt; see the notes after the results.", "structure": {"cell": {"a": 3.968}, "sites": [["Pt", "3c", 0, 0.5, 0.5], ["Ag", "1a", 0, 0, 0]], "relaxed_in": "r²SCAN", "starting_structure": "a calculated one from the Materials Project"}, "values": {"binding_energy_from_the_fermi_level_eV": 367.57, "binding_energy_shift_eV": -0.73, "initial_state_part_eV": -0.53, "screening_part_eV": -0.2, "counted_from": "the Fermi level", "reference_counted_from": "the Fermi level"}, "ground_state": {"method": "r²SCAN", "program": "our DFT code", "energy_above_hull_meV_per_atom": 44, "magnetic_order": "none"}, "notes_on_the_results": {"notes": ["The remaining notes are on the crystal's structure and ground state.", "Another structure of this formula, one from Alexandria in space group R-3m, lies 16 meV per atom below the crystal."]}, "run_times": {"this_property": ["VASP, r²SCAN ground state with its core levels, 2 runs: 19 s (1 atom, 23×23×23 k-mesh) and 33 s (4 atoms, 3,456 k-points) on 16 vCPUs (AMD EPYC).", "VASP, r²SCAN ΔSCF core-level binding energy from a ground state and a core-hole run, 2 runs: 3.0 min (27 atoms, 4×4×4 k-mesh) and 10 min (32 atoms, 54 k-points) on 16 vCPUs (AMD EPYC).", "Together these used 3.7 vCPU-hours.", "Its runs, timed or not, include those on its reference."]}}